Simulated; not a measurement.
{"formula": "CuNbO3", "space_group": "P2_1/c", "property": "self-trapping of a carrier as a small polaron", "of": {"carrier": "electron"}, "method": {"name": "r²SCAN supercell at one k-point, searched from several distortions in PBEsol, with the carrier's self-interaction avoided by taking its energy from an orbital of the distorted, neutral cell and its forces from a run with a twentieth of it", "program": "VASP 6.6.1, with our DFT code for the permittivities", "known_error": "In 34 cases in oxides and halides, of which only three were free holes, it agreed with measurement on whether a carrier traps itself."}, "notes": ["A starting distortion around a single atom was calculated for Nb, and for no other element.", "Only a few of the crystal's bonds and sites were distorted, so a trap elsewhere isn't ruled out.", "The remaining notes are on the crystal's structure and ground state.", "A real form can lie above another if it is made at high pressure or temperature. DFT can also misrank two forms, as r²SCAN puts rutile above anatase, and hcp Co above bcc.", "r²SCAN binds monovalent Cu in oxides too weakly against divalent Cu and the metal, by about 0.1 eV for each Cu atom in our test against measurement. So it makes Cu₂O unstable against CuO and Cu, though the real one is stable.", "r²SCAN puts Cu's and Ag's filled d levels too high, so such a compound's gap is typically 0.8 to 1.5 eV too narrow, and can close."], "caution": "The crystal's structure or ground state is in some doubt; see the notes after the results.", "structure": {"cell": {"a": 5.65, "b": 5.115, "c": 7.685, "beta": 95.35}, "sites": [["Cu", "4e", 0.2403, 0.2303, 0.0025], ["Nb", "4e", 0.2584, 0.732, 0.2815], ["O", "4e", 0.0527, 0.0646, 0.8079], ["O", "4e", 0.247, 0.6215, 0.0056], ["O", "4e", 0.437, 0.0549, 0.1917]], "relaxed_in": "r²SCAN", "starting_structure": "a measured one from the Crystallography Open Database"}, "values": {"trapping_energy_eV": 0.0}, "ground_state": {"method": "r²SCAN", "program": "our DFT code", "energy_above_hull_meV_per_atom": 73, "magnetic_order": "none"}, "notes_on_the_results": {"notes": ["The supercell has 80 atoms, and its images lie 10.2 Å apart. In that cell, at one mean-value k-point, away from Γ, VASP relaxed three starting distortions with PBEsol, in which none bound the electron, and then the likeliest of them with r²SCAN. In r²SCAN, at that k-point, the undistorted cell's lowest empty orbital is 88% on Nb and 7% on O, counting only what lies within spheres about the atoms, which would miss much of it if it is s-like.", "No self-trapped electron was found. From the likeliest starting structure it spread too far to count as localised in both functionals, even when the forces that it exerts on the atoms were artificially increased. So the trapping energy is given as 0. A large polaron, wider than the cell, isn't ruled out.", "The remaining notes are on the crystal's structure and ground state.", "The crystal's relaxation began in space group Pc with 20 atoms in the primitive cell, and ended within 0.03 Å of the higher symmetry of space group P2_1/c.", "Another structure of this formula, a measured one (COD 1530352) in space group C2/m, lies 41 meV per atom below the crystal."]}, "run_times": {"this_property": ["Our DFT code, r²SCAN single point (20 atoms, 48 k-points): 16 s on 4 vCPUs (Intel Xeon).", "Our DFT code, r²SCAN single point (20 atoms, 168 k-points): 8 s on 16 vCPUs (AMD EPYC).", "Our DFT code, r²SCAN DFPT Γ-point phonons, permittivity and Born charges with their ground state (20 atoms, 96 k-points, further k-points of its own for the field's response): 1.9 min on 16 vCPUs (AMD EPYC).", "pydefect, finite-size charge corrections: 2 s on 4 vCPUs (Intel Xeon)."]}}